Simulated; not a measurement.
{"material": "amorphous Ge₀.₈Si₀.₂O₂ on GaN", "family": "amorphous insulators on GaN and silicon carbide", "design": {"channel": "GaN", "host": "Ge", "guest": "Si", "share": 0.2, "nitrogen": 0}, "what": "one periodic stack of amorphous Ge₀.₈Si₀.₂O₂ and GaN(0001), with two interfaces", "formula": "Ga120Ge32H18N120O89Si8", "method": "Quenched from the melt with the learned potential PET-MAD, and partly relaxed in r²SCAN with the channel's inner planes held. The barriers use this stack's line-up, HSE06 edges for the channel, and dielectric-dependent PBE0 edges for the vibrating glass. The channel is two mirrored halves, whose backs are capped with hydrogen and face each other across a gap.", "check_against_measurements": {"summary": "Barriers for holes were compared with 18 photoemission values from three groups, mostly of simple oxides on GaN. A change of insulator within one group's values was 0.63 eV off, against 1.03 eV for predicting no change, but among the metal oxides alone it was hardly better than predicting no change. Barriers for electrons failed the same check (1.6 eV off, no better than no change), and oxynitrides, the interface's own dipole and the other properties are unchecked.", "properties": {"barrier for holes": {"bar": "missed, with an error in a change of 0.63 eV, where 0.5 was allowed and predicting no change gives 1.03", "least_change_taken_as_resolved": "0.65 eV"}}, "failed": {"barrier for electrons": "an error in a change of 1.63 eV, against a bar of 0.50 and 1.60 for predicting no change"}}, "known_limit": "Against 12 measured cases on GaN and SiC, ten of this method's conduction edges were within about 0.8 eV, as often high as low. MgO's was about 3 eV too low, and that of an oxide of Al and Ti 1.5 eV too high. So a change in the barrier for electrons between insulators was no better than predicting none.", "caveats": ["By our own rule, a cell is partly crystallised if its cations' strongest Bragg peak is over half a perfect crystal's. Glassy ones have 0.15 to 0.4 of it, and some lie between.", "The hybrid's gaps of these glasses can miss those of real films by about 2 eV either way. Silica's is 9.9 eV against a measured 8.9 (Afanas'ev and Stesmans, 2000), and MgO's barriers on GaN are 2.3 eV for holes and 0.1 for electrons, against a measured 1.2 and 2.8 (Supardan and colleagues, 2019)."], "quench_ps": 13.8, "partly_crystallised": false, "strongest_bragg_peak_of_the_cations": 0.219, "barriers_ev": {"electrons": 0.193, "holes": 3.79}, "r2scan_gap_at_one_k_point_ev": 1.16, "largest_force_left_ev_angstrom": 0.037, "structure_from_learned_potential": {"lattice_angstrom": [[9.567, 5.524, 0.0], [-9.567, 5.524, 0.0], [0.0, 0.0, 49.6]], "sites_fractional": [["Ga", 0.0035, 0.4992, 0.5654], ["Ga", 0.1716, 0.8324, 0.5657], ["Ga", 0.0031, 0.0019, 0.5664], ["Ga", 0.1697, 0.3321, 0.5664], ["Ga", 0.3353, 0.6657, 0.5667], ["Ga", 0.3371, 0.1646, 0.568], ["Ga", 0.5014, 0.4995, 0.5658], ["Ga", 0.6719, 0.8317, 0.5644], ["Ga", 0.5042, 0.0016, 0.5629], ["Ga", 0.6718, 0.334, 0.5653], ["Ga", 0.837, 0.6643, 0.5668], ["Ga", 0.8345, 0.1653, 0.5665], ["N", 0.1699, 0.6666, 0.5523], ["N", 0.337, 0.0009, 0.5518], ["N", 0.1726, 0.167, 0.5536], ["N", 0.3359, 0.4999, 0.5524], ["N", 0.5028, 0.8323, 0.5532], ["N", 0.5019, 0.331, 0.5536], ["N", 0.6706, 0.6635, 0.5525], ["N", 0.8375, 0.0009, 0.5525], ["N", 0.6705, 0.1671, 0.5521], ["N", 0.8381, 0.5004, 0.5522], ["N", 0.0031, 0.834, 0.554], ["N", 0.0003, 0.3295, 0.5529], ["Ga", 0.1672, 0.6667, 0.5136], ["Ga", 0.3333, 0.0007, 0.5133], ["Ga", 0.1681, 0.1672, 0.5142], ["Ga", 0.3335, 0.4999, 0.5137], ["Ga", 0.4997, 0.8322, 0.5135], ["Ga", 0.4996, 0.3324, 0.5142], ["Ga", 0.6672, 0.6654, 0.5136], ["Ga", 0.8345, 0.0008, 0.5136], ["Ga", 0.668, 0.1674, 0.5132], ["Ga", 0.8343, 0.5004, 0.5135], ["Ga", 0.0002, 0.8333, 0.5142], ["Ga", 0.0, 0.3327, 0.5139], ["N", 0.0, 0.5, 0.5004], ["N", 0.1667, 0.8333, 0.5004], ["N", 0.0, 0.0, 0.5004], ["N", 0.1667, 0.3333, 0.5004], ["N", 0.3333, 0.6667, 0.5004], ["N", 0.3333, 0.1667, 0.5004], ["N", 0.5, 0.5, 0.5004], ["N", 0.6667, 0.8333, 0.5004], ["N", 0.5, 0.0, 0.5004], ["N", 0.6667, 0.3333, 0.5004], ["N", 0.8333, 0.6667, 0.5004], ["N", 0.8333, 0.1667, 0.5004], ["Ga", 0.0, 0.5, 0.4609], ["Ga", 0.1667, 0.8333, 0.4609], ["Ga", 0.0, 0.0, 0.4609], ["Ga", 0.1667, 0.3333, 0.4609], ["Ga", 0.3333, 0.6667, 0.4609], ["Ga", 0.3333, 0.1667, 0.4609], ["Ga", 0.5, 0.5, 0.4609], ["Ga", 0.6667, 0.8333, 0.4609], ["Ga", 0.5, 0.0, 0.4609], ["Ga", 0.6667, 0.3333, 0.4609], ["Ga", 0.8333, 0.6667, 0.4609], ["Ga", 0.8333, 0.1667, 0.4609], ["N", 0.1667, 0.6667, 0.448], ["N", 0.3333, 1.0, 0.448], ["N", 0.1667, 0.1667, 0.448], ["N", 0.3333, 0.5, 0.448], ["N", 0.5, 0.8333, 0.448], ["N", 0.5, 0.3333, 0.448], ["N", 0.6667, 0.6667, 0.448], ["N", 0.8333, 1.0, 0.448], ["N", 0.6667, 0.1667, 0.448], ["N", 0.8333, 0.5, 0.448], ["N", 0.0, 0.8333, 0.448], ["N", 1.0, 0.3333, 0.448], ["Ga", 0.1667, 0.6667, 0.4086], ["Ga", 0.3333, 1.0, 0.4086], ["Ga", 0.1667, 0.1667, 0.4086], ["Ga", 0.3333, 0.5, 0.4086], ["Ga", 0.5, 0.8333, 0.4086], ["Ga", 0.5, 0.3333, 0.4086], ["Ga", 0.6667, 0.6667, 0.4086], ["Ga", 0.8333, 1.0, 0.4086], ["Ga", 0.6667, 0.1667, 0.4086], ["Ga", 0.8333, 0.5, 0.4086], ["Ga", 0.0, 0.8333, 0.4086], ["Ga", 1.0, 0.3333, 0.4086], ["N", 0.0, 0.5, 0.3957], ["N", 0.1667, 0.8333, 0.3957], ["N", 0.0, 0.0, 0.3957], ["N", 0.1667, 0.3333, 0.3957], ["N", 0.3333, 0.6667, 0.3957], ["N", 0.3333, 0.1667, 0.3957], ["N", 0.5, 0.5, 0.3957], ["N", 0.6667, 0.8333, 0.3957], ["N", 0.5, 0.0, 0.3957], ["N", 0.6667, 0.3333, 0.3957], ["N", 0.8333, 0.6667, 0.3957], ["N", 0.8333, 0.1667, 0.3957], ["Ga", 0.0, 0.5, 0.3562], ["Ga", 0.1667, 0.8333, 0.3562], ["Ga", 0.0, 0.0, 0.3562], ["Ga", 0.1667, 0.3333, 0.3562], ["Ga", 0.3333, 0.6667, 0.3562], ["Ga", 0.3333, 0.1667, 0.3562], ["Ga", 0.5, 0.5, 0.3562], ["Ga", 0.6667, 0.8333, 0.3562], ["Ga", 0.5, 0.0, 0.3562], ["Ga", 0.6667, 0.3333, 0.3562], ["Ga", 0.8333, 0.6667, 0.3562], ["Ga", 0.8333, 0.1667, 0.3562], ["N", 0.1667, 0.6667, 0.3433], ["N", 0.3333, 1.0, 0.3433], ["N", 0.1667, 0.1667, 0.3433], ["N", 0.3333, 0.5, 0.3433], ["N", 0.5, 0.8333, 0.3433], ["N", 0.5, 0.3333, 0.3433], ["N", 0.6667, 0.6667, 0.3433], ["N", 0.8333, 1.0, 0.3433], ["N", 0.6667, 0.1667, 0.3433], ["N", 0.8333, 0.5, 0.3433], ["N", 0.0, 0.8333, 0.3433], ["N", 1.0, 0.3333, 0.3433], ["H", 0.3333, 1.0, 0.3228], ["H", 0.1667, 0.1667, 0.3228], ["H", 0.3333, 0.5, 0.3228], ["H", 0.5, 0.8333, 0.3228], ["H", 0.6667, 0.6667, 0.3228], ["H", 0.6667, 0.1667, 0.3228], ["H", 0.8333, 0.5, 0.3228], ["H", 0.0, 0.8333, 0.3228], ["H", 1.0, 0.3333, 0.3228], ["Ga", 0.9952, 0.499, 0.0009], ["Ga", 0.1665, 0.8468, 0.998], ["Ga", 0.9939, 0.9959, 0.9962], ["Ga", 0.1609, 0.3305, 0.9993], ["Ga", 0.3274, 0.667, 0.0033], ["Ga", 0.3373, 0.1673, 0.9975], ["Ga", 0.4962, 0.4959, 0.0042], ["Ga", 0.6647, 0.8321, 0.0024], ["Ga", 0.4948, 0.9997, 0.0011], ["Ga", 0.6697, 0.3349, 0.9992], ["Ga", 0.8351, 0.665, 0.9993], ["Ga", 0.8226, 0.1598, 0.9982], ["N", 0.164, 0.6749, 0.0124], ["N", 0.3332, 0.004, 0.0135], ["N", 0.1654, 0.1642, 0.01], ["N", 0.3276, 0.4979, 0.0141], ["N", 0.4965, 0.8315, 0.0142], ["N", 0.5028, 0.334, 0.014], ["N", 0.6664, 0.6656, 0.0129], ["N", 0.8309, 0.9991, 0.013], ["N", 0.6624, 0.1658, 0.013], ["N", 0.8335, 0.5015, 0.0142], ["N", 0.9965, 0.8351, 0.0122], ["N", 0.992, 0.327, 0.0122], ["Ga", 0.1655, 0.6688, 0.0521], ["Ga", 0.3332, 0.0007, 0.0522], ["Ga", 0.1666, 0.1655, 0.0507], ["Ga", 0.3318, 0.499, 0.0531], ["Ga", 0.4999, 0.8338, 0.0531], ["Ga", 0.5007, 0.332, 0.0526], ["Ga", 0.668, 0.667, 0.0525], ["Ga", 0.8344, 0.001, 0.052], ["Ga", 0.6669, 0.1671, 0.0519], ["Ga", 0.833, 0.5002, 0.0526], ["Ga", 0.9997, 0.834, 0.0514], ["Ga", 0.9983, 0.3317, 0.0517], ["N", 0.0, 0.5, 0.0653], ["N", 0.1667, 0.8333, 0.0653], ["N", 0.0, 0.0, 0.0653], ["N", 0.1667, 0.3333, 0.0653], ["N", 0.3333, 0.6667, 0.0653], ["N", 0.3333, 0.1667, 0.0653], ["N", 0.5, 0.5, 0.0653], ["N", 0.6667, 0.8333, 0.0653], ["N", 0.5, 0.0, 0.0653], ["N", 0.6667, 0.3333, 0.0653], ["N", 0.8333, 0.6667, 0.0653], ["N", 0.8333, 0.1667, 0.0653], ["Ga", 0.0, 0.5, 0.1047], ["Ga", 0.1667, 0.8333, 0.1047], ["Ga", 0.0, 0.0, 0.1047], ["Ga", 0.1667, 0.3333, 0.1047], ["Ga", 0.3333, 0.6667, 0.1047], ["Ga", 0.3333, 0.1667, 0.1047], ["Ga", 0.5, 0.5, 0.1047], ["Ga", 0.6667, 0.8333, 0.1047], ["Ga", 0.5, 0.0, 0.1047], ["Ga", 0.6667, 0.3333, 0.1047], ["Ga", 0.8333, 0.6667, 0.1047], ["Ga", 0.8333, 0.1667, 0.1047], ["N", 0.1667, 0.6667, 0.1176], ["N", 0.3333, 1.0, 0.1176], ["N", 0.1667, 0.1667, 0.1176], ["N", 0.3333, 0.5, 0.1176], ["N", 0.5, 0.8333, 0.1176], ["N", 0.5, 0.3333, 0.1176], ["N", 0.6667, 0.6667, 0.1176], ["N", 0.8333, 1.0, 0.1176], ["N", 0.6667, 0.1667, 0.1176], ["N", 0.8333, 0.5, 0.1176], ["N", 0.0, 0.8333, 0.1176], ["N", 1.0, 0.3333, 0.1176], ["Ga", 0.1667, 0.6667, 0.1571], ["Ga", 0.3333, 1.0, 0.1571], ["Ga", 0.1667, 0.1667, 0.1571], ["Ga", 0.3333, 0.5, 0.1571], ["Ga", 0.5, 0.8333, 0.1571], ["Ga", 0.5, 0.3333, 0.1571], ["Ga", 0.6667, 0.6667, 0.1571], ["Ga", 0.8333, 1.0, 0.1571], ["Ga", 0.6667, 0.1667, 0.1571], ["Ga", 0.8333, 0.5, 0.1571], ["Ga", 0.0, 0.8333, 0.1571], ["Ga", 1.0, 0.3333, 0.1571], ["N", 0.0, 0.5, 0.17], ["N", 0.1667, 0.8333, 0.17], ["N", 0.0, 0.0, 0.17], ["N", 0.1667, 0.3333, 0.17], ["N", 0.3333, 0.6667, 0.17], ["N", 0.3333, 0.1667, 0.17], ["N", 0.5, 0.5, 0.17], ["N", 0.6667, 0.8333, 0.17], ["N", 0.5, 0.0, 0.17], ["N", 0.6667, 0.3333, 0.17], ["N", 0.8333, 0.6667, 0.17], ["N", 0.8333, 0.1667, 0.17], ["Ga", 0.0, 0.5, 0.2094], ["Ga", 0.1667, 0.8333, 0.2094], ["Ga", 0.0, 0.0, 0.2094], ["Ga", 0.1667, 0.3333, 0.2094], ["Ga", 0.3333, 0.6667, 0.2094], ["Ga", 0.3333, 0.1667, 0.2094], ["Ga", 0.5, 0.5, 0.2094], ["Ga", 0.6667, 0.8333, 0.2094], ["Ga", 0.5, 0.0, 0.2094], ["Ga", 0.6667, 0.3333, 0.2094], ["Ga", 0.8333, 0.6667, 0.2094], ["Ga", 0.8333, 0.1667, 0.2094], ["N", 0.1667, 0.6667, 0.2224], ["N", 0.3333, 1.0, 0.2224], ["N", 0.1667, 0.1667, 0.2224], ["N", 0.3333, 0.5, 0.2224], ["N", 0.5, 0.8333, 0.2224], ["N", 0.5, 0.3333, 0.2224], ["N", 0.6667, 0.6667, 0.2224], ["N", 0.8333, 1.0, 0.2224], ["N", 0.6667, 0.1667, 0.2224], ["N", 0.8333, 0.5, 0.2224], ["N", 0.0, 0.8333, 0.2224], ["N", 1.0, 0.3333, 0.2224], ["H", 0.3333, 1.0, 0.2429], ["H", 0.1667, 0.1667, 0.2429], ["H", 0.3333, 0.5, 0.2429], ["H", 0.5, 0.8333, 0.2429], ["H", 0.6667, 0.6667, 0.2429], ["H", 0.6667, 0.1667, 0.2429], ["H", 0.8333, 0.5, 0.2429], ["H", 0.0, 0.8333, 0.2429], ["H", 1.0, 0.3333, 0.2429], ["Ge", 0.4732, 0.3583, 0.9421], ["Ge", 0.6155, 0.781, 0.9033], ["O", 0.9149, 0.8801, 0.8067], ["O", 0.2012, 0.1197, 0.7228], ["O", 0.7757, 0.993, 0.8624], ["O", 0.1758, 0.4895, 0.6507], ["O", 0.9901, 0.8103, 0.8558], ["O", 0.7126, 0.872, 0.7727], ["O", 0.9222, 0.9705, 0.9621], ["O", 0.968, 0.3391, 0.8143], ["Ge", 0.0618, 0.8905, 0.8242], ["Ge", 0.6211, 0.9785, 0.9498], ["O", 0.528, 0.2472, 0.8852], ["Si", 0.1548, 0.4889, 0.9519], ["O", 0.5496, 0.7428, 0.8708], ["O", 0.2092, 0.3443, 0.696], ["Ge", 0.7949, 0.5028, 0.9439], ["O", 0.315, 0.629, 0.964], ["O", 0.7077, 0.3369, 0.6015], ["O", 0.7115, 0.1759, 0.8917], ["O", 0.892, 0.4791, 0.6468], ["Ge", 0.79, 0.7524, 0.7007], ["O", 0.4273, 0.2253, 0.9647], ["O", 0.7722, 0.0683, 0.8078], ["O", 0.7092, 0.3675, 0.6923], ["O", 0.6187, 0.9269, 0.6405], ["O", 0.5806, 0.1654, 0.7318], ["Ge", 0.6068, 0.1888, 0.7663], ["O", 0.2621, 0.1714, 0.8652], ["O", 0.6089, 0.8051, 0.9647], ["O", 0.1471, 0.6901, 0.8789], ["Ge", 0.6146, 0.9396, 0.7942], ["O", 0.8528, 0.6474, 0.6035], ["O", 0.9674, 0.293, 0.8665], ["O", 0.1729, 0.7736, 0.9319], ["O", 0.8085, 0.137, 0.6034], ["O", 0.3982, 0.4132, 0.653], ["Ge", 0.4447, 0.3831, 0.7808], ["O", 0.5045, 0.7335, 0.7383], ["O", 0.4778, 0.4973, 0.9655], ["O", 0.3173, 0.0375, 0.9156], ["O", 0.7755, 0.1088, 0.9623], ["Ge", 0.3555, 0.1816, 0.8949], ["O", 0.6771, 0.183, 0.6517], ["O", 0.484, 0.1726, 0.8333], ["O", 0.5733, 0.6685, 0.6436], ["O", 0.497, 0.486, 0.602], ["Si", 0.0337, 0.0337, 0.7253], ["O", 0.1897, 0.058, 0.8148], ["O", 0.7367, 0.2533, 0.8402], ["Ge", 0.3626, 0.9488, 0.6789], ["O", 0.5965, 0.9203, 0.9166], ["O", 0.3683, 0.9584, 0.6447], ["O", 0.2215, 0.8522, 0.6012], ["Ge", 0.8447, 0.1414, 0.8846], ["O", 0.1551, 0.5172, 0.92], ["O", 0.4771, 0.3617, 0.713], ["O", 0.0286, 0.0379, 0.6026], ["O", 0.9781, 0.9507, 0.7529], ["Si", 0.1843, 0.9259, 0.9339], ["Ge", 0.0866, 0.6271, 0.9115], ["Ge", 0.0433, 0.8295, 0.6763], ["O", 0.0321, 0.1596, 0.6559], ["O", 0.3826, 0.6101, 0.692], ["Ge", 0.8031, 0.3359, 0.6674], ["O", 0.9053, 0.5364, 0.9157], ["O", 0.1623, 0.356, 0.9624], ["O", 0.7746, 0.806, 0.9142], ["Ge", 0.9212, 0.9591, 0.9274], ["O", 0.7409, 0.3575, 0.965], ["O", 0.8497, 0.6548, 0.963], ["Si", 0.6761, 0.8236, 0.6313], ["O", 0.7392, 0.6801, 0.7332], ["O", 0.5429, 0.8202, 0.8196], ["O", 0.0376, 0.514, 0.9652], ["O", 0.9262, 0.3147, 0.6869], ["O", 0.971, 0.1629, 0.777], ["O", 0.4708, 0.9003, 0.6962], ["O", 0.5072, 0.0226, 0.602], ["Ge", 0.0475, 0.6846, 0.8514], ["Ge", 0.018, 0.2283, 0.6859], ["O", 0.1861, 0.9499, 0.9665], ["O", 0.3704, 0.3375, 0.8125], ["Ge", 0.5983, 0.8961, 0.8529], ["Ge", 0.9072, 0.9831, 0.7817], ["Ge", 0.5484, 0.2513, 0.7056], ["O", 0.8706, 0.6823, 0.6801], ["O", 0.6949, 0.8225, 0.5999], ["Ge", 0.6235, 0.6996, 0.755], ["O", 0.6355, 0.4596, 0.9277], ["O", 0.4754, 0.9669, 0.9645], ["Ge", 0.4736, 0.6433, 0.9521], ["O", 0.9735, 0.9042, 0.703], ["O", 0.0568, 0.9312, 0.9186], ["Si", 0.5331, 0.5114, 0.6329], ["O", 0.0992, 0.9479, 0.6506], ["O", 0.1189, 0.7658, 0.8194], ["O", 0.7853, 0.2612, 0.7735], ["O", 0.1665, 0.3466, 0.6029], ["Ge", 0.5942, 0.1684, 0.8633], ["O", 0.8285, 0.8806, 0.6465], ["O", 0.5271, 0.0107, 0.7775], ["O", 0.932, 0.5085, 0.8471], ["Ge", 0.3056, 0.3018, 0.7224], ["Ge", 0.3381, 0.1875, 0.8329], ["Si", 0.9032, 0.3512, 0.8437], ["Ge", 0.5092, 0.7704, 0.7032], ["Ge", 0.9925, 0.0102, 0.6355], ["O", 0.0256, 0.5049, 0.6022], ["Ge", 0.1713, 0.4984, 0.6139], ["O", 0.6526, 0.4777, 0.6421], ["O", 0.507, 0.9816, 0.8588], ["O", 0.3165, 0.3591, 0.7556], ["Si", 0.8771, 0.2197, 0.7931], ["O", 0.5348, 0.2929, 0.7742], ["O", 0.9301, 0.1052, 0.9105], ["Ge", 0.7872, 0.49, 0.6204], ["O", 0.4809, 0.627, 0.9182], ["O", 0.3256, 0.6463, 0.6035], ["O", 0.6823, 0.8204, 0.6933], ["O", 0.3449, 0.1306, 0.6047], ["Ge", 0.6629, 0.0826, 0.623], ["O", 0.5619, 0.5681, 0.7788], ["O", 0.4091, 0.1179, 0.6884], ["O", 0.3501, 0.3064, 0.9164], ["Ge", 0.3051, 0.48, 0.668], ["O", 0.1873, 0.8278, 0.6897], ["O", 0.9672, 0.1277, 0.7157], ["Si", 0.3466, 0.9915, 0.6137]]}, "structure_after_r2scan": {"lattice_angstrom": [[9.567, 5.524, 0.0], [-9.567, 5.524, 0.0], [0.0, 0.0, 49.6]], "sites_fractional": [["Ga", 0.0017, 0.4978, 0.5653], ["Ga", 0.1692, 0.8302, 0.5652], ["Ga", 0.0016, 0.9999, 0.5661], ["Ga", 0.1677, 0.331, 0.5664], ["Ga", 0.334, 0.6641, 0.5663], ["Ga", 0.3355, 0.1635, 0.5674], ["Ga", 0.4996, 0.4973, 0.5652], ["Ga", 0.67, 0.8293, 0.5643], ["Ga", 0.502, 0.9998, 0.5624], ["Ga", 0.6701, 0.3323, 0.565], ["Ga", 0.8348, 0.6624, 0.5666], ["Ga", 0.832, 0.1627, 0.5665], ["N", 0.1684, 0.6648, 0.5522], ["N", 0.335, 0.9992, 0.5517], ["N", 0.1706, 0.1659, 0.5537], ["N", 0.3341, 0.4982, 0.5525], ["N", 0.5017, 0.8309, 0.5532], ["N", 0.5006, 0.3294, 0.5534], ["N", 0.6689, 0.6617, 0.5525], ["N", 0.8357, 0.9989, 0.5527], ["N", 0.669, 0.1655, 0.5521], ["N", 0.8366, 0.4989, 0.5523], ["N", 0.0009, 0.832, 0.554], ["N", 0.9982, 0.3278, 0.5531], ["Ga", 0.167, 0.6664, 0.5133], ["Ga", 0.333, 0.0005, 0.513], ["Ga", 0.1678, 0.1672, 0.514], ["Ga", 0.3332, 0.4996, 0.5135], ["Ga", 0.4996, 0.832, 0.5133], ["Ga", 0.4996, 0.3323, 0.5139], ["Ga", 0.6671, 0.6653, 0.5134], ["Ga", 0.8342, 0.0006, 0.5135], ["Ga", 0.668, 0.1673, 0.513], ["Ga", 0.8342, 0.5004, 0.5133], ["Ga", 0.9998, 0.833, 0.514], ["Ga", 0.9997, 0.3325, 0.5138], ["N", 0.0, 0.5, 0.5004], ["N", 0.1667, 0.8333, 0.5004], ["N", 0.0, 0.0, 0.5004], ["N", 0.1667, 0.3333, 0.5004], ["N", 0.3333, 0.6667, 0.5004], ["N", 0.3333, 0.1667, 0.5004], ["N", 0.5, 0.5, 0.5004], ["N", 0.6667, 0.8333, 0.5004], ["N", 0.5, 0.0, 0.5004], ["N", 0.6667, 0.3333, 0.5004], ["N", 0.8333, 0.6667, 0.5004], ["N", 0.8333, 0.1667, 0.5004], ["Ga", 0.0, 0.5, 0.4609], ["Ga", 0.1667, 0.8333, 0.4609], ["Ga", 0.0, 0.0, 0.4609], ["Ga", 0.1667, 0.3333, 0.4609], ["Ga", 0.3333, 0.6667, 0.4609], ["Ga", 0.3333, 0.1667, 0.4609], ["Ga", 0.5, 0.5, 0.4609], ["Ga", 0.6667, 0.8333, 0.4609], ["Ga", 0.5, 0.0, 0.4609], ["Ga", 0.6667, 0.3333, 0.4609], ["Ga", 0.8333, 0.6667, 0.4609], ["Ga", 0.8333, 0.1667, 0.4609], ["N", 0.1667, 0.6667, 0.448], ["N", 0.3333, 1.0, 0.448], ["N", 0.1667, 0.1667, 0.448], ["N", 0.3333, 0.5, 0.448], ["N", 0.5, 0.8333, 0.448], ["N", 0.5, 0.3333, 0.448], ["N", 0.6667, 0.6667, 0.448], ["N", 0.8333, 1.0, 0.448], ["N", 0.6667, 0.1667, 0.448], ["N", 0.8333, 0.5, 0.448], ["N", 0.0, 0.8333, 0.448], ["N", 1.0, 0.3333, 0.448], ["Ga", 0.1667, 0.6667, 0.4086], ["Ga", 0.3333, 1.0, 0.4086], ["Ga", 0.1667, 0.1667, 0.4086], ["Ga", 0.3333, 0.5, 0.4086], ["Ga", 0.5, 0.8333, 0.4086], ["Ga", 0.5, 0.3333, 0.4086], ["Ga", 0.6667, 0.6667, 0.4086], ["Ga", 0.8333, 1.0, 0.4086], ["Ga", 0.6667, 0.1667, 0.4086], ["Ga", 0.8333, 0.5, 0.4086], ["Ga", 0.0, 0.8333, 0.4086], ["Ga", 1.0, 0.3333, 0.4086], ["N", 0.0, 0.5, 0.3957], ["N", 0.1667, 0.8333, 0.3957], ["N", 0.0, 0.0, 0.3957], ["N", 0.1667, 0.3333, 0.3957], ["N", 0.3333, 0.6667, 0.3957], ["N", 0.3333, 0.1667, 0.3957], ["N", 0.5, 0.5, 0.3957], ["N", 0.6667, 0.8333, 0.3957], ["N", 0.5, 0.0, 0.3957], ["N", 0.6667, 0.3333, 0.3957], ["N", 0.8333, 0.6667, 0.3957], ["N", 0.8333, 0.1667, 0.3957], ["Ga", 0.0, 0.5, 0.3562], ["Ga", 0.1667, 0.8333, 0.3562], ["Ga", 0.0, 0.0, 0.3562], ["Ga", 0.1667, 0.3333, 0.3562], ["Ga", 0.3333, 0.6667, 0.3562], ["Ga", 0.3333, 0.1667, 0.3562], ["Ga", 0.5, 0.5, 0.3562], ["Ga", 0.6667, 0.8333, 0.3562], ["Ga", 0.5, 0.0, 0.3562], ["Ga", 0.6667, 0.3333, 0.3562], ["Ga", 0.8333, 0.6667, 0.3562], ["Ga", 0.8333, 0.1667, 0.3562], ["N", 0.1667, 0.6667, 0.3433], ["N", 0.3333, 1.0, 0.3433], ["N", 0.1667, 0.1667, 0.3433], ["N", 0.3333, 0.5, 0.3433], ["N", 0.5, 0.8333, 0.3433], ["N", 0.5, 0.3333, 0.3433], ["N", 0.6667, 0.6667, 0.3433], ["N", 0.8333, 1.0, 0.3433], ["N", 0.6667, 0.1667, 0.3433], ["N", 0.8333, 0.5, 0.3433], ["N", 0.0, 0.8333, 0.3433], ["N", 1.0, 0.3333, 0.3433], ["H", 0.3333, 1.0, 0.3228], ["H", 0.1667, 0.1667, 0.3228], ["H", 0.3333, 0.5, 0.3228], ["H", 0.5, 0.8333, 0.3228], ["H", 0.6667, 0.6667, 0.3228], ["H", 0.6667, 0.1667, 0.3228], ["H", 0.8333, 0.5, 0.3228], ["H", 0.0, 0.8333, 0.3228], ["H", 1.0, 0.3333, 0.3228], ["Ga", 0.9974, 0.5022, 0.0011], ["Ga", 0.1669, 0.8491, 0.9977], ["Ga", 0.9948, 0.9994, 0.9963], ["Ga", 0.1617, 0.3335, 0.9989], ["Ga", 0.3279, 0.6694, 0.0035], ["Ga", 0.3381, 0.1709, 0.998], ["Ga", 0.4965, 0.4979, 0.0043], ["Ga", 0.6652, 0.8341, 0.0028], ["Ga", 0.4948, 0.0017, 0.0011], ["Ga", 0.6718, 0.3373, 0.9996], ["Ga", 0.8353, 0.6668, 0.9993], ["Ga", 0.8241, 0.1622, 0.9985], ["N", 0.1651, 0.6775, 0.0124], ["N", 0.333, 0.006, 0.0133], ["N", 0.166, 0.1674, 0.01], ["N", 0.3281, 0.5002, 0.0139], ["N", 0.497, 0.8338, 0.0141], ["N", 0.5041, 0.3363, 0.0138], ["N", 0.6667, 0.6673, 0.0128], ["N", 0.8315, 0.0009, 0.0129], ["N", 0.6631, 0.1674, 0.013], ["N", 0.8351, 0.5038, 0.0141], ["N", 0.9971, 0.8374, 0.0119], ["N", 0.9933, 0.3297, 0.0121], ["Ga", 0.1656, 0.6691, 0.0522], ["Ga", 0.333, 0.0007, 0.0522], ["Ga", 0.1665, 0.1661, 0.0508], ["Ga", 0.3316, 0.4992, 0.0532], ["Ga", 0.4998, 0.8341, 0.0532], ["Ga", 0.5008, 0.3323, 0.0527], ["Ga", 0.6681, 0.6672, 0.0527], ["Ga", 0.8345, 0.0013, 0.0521], ["Ga", 0.6668, 0.1672, 0.0521], ["Ga", 0.8332, 0.5004, 0.0527], ["Ga", 0.9998, 0.8343, 0.0514], ["Ga", 0.9985, 0.332, 0.0518], ["N", 0.0, 0.5, 0.0653], ["N", 0.1667, 0.8333, 0.0653], ["N", 0.0, 0.0, 0.0653], ["N", 0.1667, 0.3333, 0.0653], ["N", 0.3333, 0.6667, 0.0653], ["N", 0.3333, 0.1667, 0.0653], ["N", 0.5, 0.5, 0.0653], ["N", 0.6667, 0.8333, 0.0653], ["N", 0.5, 0.0, 0.0653], ["N", 0.6667, 0.3333, 0.0653], ["N", 0.8333, 0.6667, 0.0653], ["N", 0.8333, 0.1667, 0.0653], ["Ga", 0.0, 0.5, 0.1047], ["Ga", 0.1667, 0.8333, 0.1047], ["Ga", 0.0, 0.0, 0.1047], ["Ga", 0.1667, 0.3333, 0.1047], ["Ga", 0.3333, 0.6667, 0.1047], ["Ga", 0.3333, 0.1667, 0.1047], ["Ga", 0.5, 0.5, 0.1047], ["Ga", 0.6667, 0.8333, 0.1047], ["Ga", 0.5, 0.0, 0.1047], ["Ga", 0.6667, 0.3333, 0.1047], ["Ga", 0.8333, 0.6667, 0.1047], ["Ga", 0.8333, 0.1667, 0.1047], ["N", 0.1667, 0.6667, 0.1176], ["N", 0.3333, 1.0, 0.1176], ["N", 0.1667, 0.1667, 0.1176], ["N", 0.3333, 0.5, 0.1176], ["N", 0.5, 0.8333, 0.1176], ["N", 0.5, 0.3333, 0.1176], ["N", 0.6667, 0.6667, 0.1176], ["N", 0.8333, 1.0, 0.1176], ["N", 0.6667, 0.1667, 0.1176], ["N", 0.8333, 0.5, 0.1176], ["N", 0.0, 0.8333, 0.1176], ["N", 1.0, 0.3333, 0.1176], ["Ga", 0.1667, 0.6667, 0.1571], ["Ga", 0.3333, 1.0, 0.1571], ["Ga", 0.1667, 0.1667, 0.1571], ["Ga", 0.3333, 0.5, 0.1571], ["Ga", 0.5, 0.8333, 0.1571], ["Ga", 0.5, 0.3333, 0.1571], ["Ga", 0.6667, 0.6667, 0.1571], ["Ga", 0.8333, 1.0, 0.1571], ["Ga", 0.6667, 0.1667, 0.1571], ["Ga", 0.8333, 0.5, 0.1571], ["Ga", 0.0, 0.8333, 0.1571], ["Ga", 1.0, 0.3333, 0.1571], ["N", 0.0, 0.5, 0.17], ["N", 0.1667, 0.8333, 0.17], ["N", 0.0, 0.0, 0.17], ["N", 0.1667, 0.3333, 0.17], ["N", 0.3333, 0.6667, 0.17], ["N", 0.3333, 0.1667, 0.17], ["N", 0.5, 0.5, 0.17], ["N", 0.6667, 0.8333, 0.17], ["N", 0.5, 0.0, 0.17], ["N", 0.6667, 0.3333, 0.17], ["N", 0.8333, 0.6667, 0.17], ["N", 0.8333, 0.1667, 0.17], ["Ga", 0.0, 0.5, 0.2094], ["Ga", 0.1667, 0.8333, 0.2094], ["Ga", 0.0, 0.0, 0.2094], ["Ga", 0.1667, 0.3333, 0.2094], ["Ga", 0.3333, 0.6667, 0.2094], ["Ga", 0.3333, 0.1667, 0.2094], ["Ga", 0.5, 0.5, 0.2094], ["Ga", 0.6667, 0.8333, 0.2094], ["Ga", 0.5, 0.0, 0.2094], ["Ga", 0.6667, 0.3333, 0.2094], ["Ga", 0.8333, 0.6667, 0.2094], ["Ga", 0.8333, 0.1667, 0.2094], ["N", 0.1667, 0.6667, 0.2224], ["N", 0.3333, 1.0, 0.2224], ["N", 0.1667, 0.1667, 0.2224], ["N", 0.3333, 0.5, 0.2224], ["N", 0.5, 0.8333, 0.2224], ["N", 0.5, 0.3333, 0.2224], ["N", 0.6667, 0.6667, 0.2224], ["N", 0.8333, 1.0, 0.2224], ["N", 0.6667, 0.1667, 0.2224], ["N", 0.8333, 0.5, 0.2224], ["N", 0.0, 0.8333, 0.2224], ["N", 1.0, 0.3333, 0.2224], ["H", 0.3333, 1.0, 0.2429], ["H", 0.1667, 0.1667, 0.2429], ["H", 0.3333, 0.5, 0.2429], ["H", 0.5, 0.8333, 0.2429], ["H", 0.6667, 0.6667, 0.2429], ["H", 0.6667, 0.1667, 0.2429], ["H", 0.8333, 0.5, 0.2429], ["H", 0.0, 0.8333, 0.2429], ["H", 1.0, 0.3333, 0.2429], ["Ge", 0.4695, 0.3616, 0.9422], ["Ge", 0.6245, 0.7896, 0.9043], ["O", 0.9006, 0.8947, 0.8078], ["O", 0.1835, 0.115, 0.7249], ["O", 0.7787, 0.0131, 0.8605], ["O", 0.1757, 0.4951, 0.6509], ["O", 0.9722, 0.8127, 0.8565], ["O", 0.6941, 0.874, 0.7729], ["O", 0.9334, 0.9902, 0.9617], ["O", 0.9574, 0.3498, 0.8131], ["Ge", 0.0428, 0.8963, 0.825], ["Ge", 0.6234, 0.9843, 0.9501], ["O", 0.5221, 0.2582, 0.8829], ["Si", 0.1548, 0.4966, 0.9516], ["O", 0.5625, 0.7546, 0.8715], ["O", 0.195, 0.334, 0.6952], ["Ge", 0.7897, 0.5049, 0.9438], ["O", 0.3156, 0.6361, 0.9635], ["O", 0.7007, 0.3327, 0.6015], ["O", 0.7046, 0.1851, 0.8907], ["O", 0.8801, 0.4738, 0.6473], ["Ge", 0.7753, 0.7482, 0.7021], ["O", 0.4133, 0.2241, 0.964], ["O", 0.7758, 0.0729, 0.8048], ["O", 0.6919, 0.3492, 0.6927], ["O", 0.6063, 0.9175, 0.6403], ["O", 0.5559, 0.1551, 0.733], ["Ge", 0.5937, 0.1934, 0.7667], ["O", 0.2532, 0.1744, 0.8656], ["O", 0.6119, 0.8104, 0.9647], ["O", 0.1254, 0.6744, 0.8763], ["Ge", 0.605, 0.9456, 0.795], ["O", 0.8449, 0.6437, 0.6036], ["O", 0.9582, 0.31, 0.8655], ["O", 0.1655, 0.7804, 0.9278], ["O", 0.7998, 0.1293, 0.6036], ["O", 0.3853, 0.4015, 0.652], ["Ge", 0.4332, 0.3871, 0.7809], ["O", 0.4879, 0.7346, 0.7386], ["O", 0.4765, 0.5009, 0.9655], ["O", 0.3245, 0.0452, 0.9149], ["O", 0.777, 0.1166, 0.9623], ["Ge", 0.3518, 0.1877, 0.8948], ["O", 0.6656, 0.1734, 0.6516], ["O", 0.467, 0.1648, 0.8326], ["O", 0.5599, 0.6589, 0.6437], ["O", 0.4915, 0.4814, 0.6016], ["Si", 0.0158, 0.028, 0.726], ["O", 0.1751, 0.0611, 0.8156], ["O", 0.7229, 0.2487, 0.8382], ["Ge", 0.3413, 0.9339, 0.6781], ["O", 0.6054, 0.9301, 0.9167], ["O", 0.3604, 0.9573, 0.6443], ["O", 0.2127, 0.8495, 0.601], ["Ge", 0.8418, 0.156, 0.884], ["O", 0.1539, 0.5242, 0.9196], ["O", 0.4601, 0.349, 0.7121], ["O", 0.0211, 0.0302, 0.6027], ["O", 0.9513, 0.95, 0.7538], ["Si", 0.1869, 0.935, 0.9327], ["Ge", 0.0781, 0.626, 0.9101], ["Ge", 0.0229, 0.8169, 0.6768], ["O", 0.019, 0.1523, 0.655], ["O", 0.3867, 0.5894, 0.6936], ["Ge", 0.7894, 0.3276, 0.667], ["O", 0.8978, 0.5344, 0.9153], ["O", 0.1627, 0.3637, 0.962], ["O", 0.7879, 0.822, 0.914], ["Ge", 0.9301, 0.98, 0.927], ["O", 0.7318, 0.3582, 0.9645], ["O", 0.8453, 0.6571, 0.9627], ["Si", 0.6633, 0.8137, 0.6313], ["O", 0.7193, 0.6758, 0.7344], ["O", 0.5421, 0.8306, 0.821], ["O", 0.0373, 0.5211, 0.965], ["O", 0.9174, 0.3108, 0.6858], ["O", 0.9692, 0.1788, 0.775], ["O", 0.4468, 0.8809, 0.6948], ["O", 0.4994, 0.0174, 0.6017], ["Ge", 0.0241, 0.6839, 0.8506], ["Ge", 0.0042, 0.2196, 0.6849], ["O", 0.1845, 0.9452, 0.9654], ["O", 0.3578, 0.3369, 0.8124], ["Ge", 0.5989, 0.9056, 0.8541], ["Ge", 0.8906, 0.9964, 0.7826], ["Ge", 0.5284, 0.2366, 0.7053], ["O", 0.8502, 0.6727, 0.6815], ["O", 0.6854, 0.8139, 0.6001], ["Ge", 0.6061, 0.7015, 0.7557], ["O", 0.6308, 0.4627, 0.9273], ["O", 0.4761, 0.9711, 0.9643], ["Ge", 0.4749, 0.6487, 0.9524], ["O", 0.9609, 0.8941, 0.7048], ["O", 0.0715, 0.9627, 0.9175], ["Si", 0.5225, 0.5025, 0.6326], ["O", 0.0826, 0.9382, 0.6516], ["O", 0.0952, 0.7689, 0.8189], ["O", 0.7739, 0.2659, 0.7724], ["O", 0.1617, 0.3463, 0.6032], ["Ge", 0.5836, 0.1706, 0.8624], ["O", 0.8153, 0.8712, 0.6468], ["O", 0.5168, 0.0201, 0.7802], ["O", 0.9017, 0.5105, 0.8445], ["Ge", 0.2914, 0.2962, 0.7222], ["Ge", 0.3259, 0.1882, 0.8332], ["Si", 0.8875, 0.358, 0.8422], ["Ge", 0.4949, 0.7603, 0.7031], ["Ge", 0.9785, 0.0003, 0.6352], ["O", 0.0205, 0.5037, 0.6024], ["Ge", 0.1678, 0.4992, 0.6138], ["O", 0.6425, 0.4703, 0.6421], ["O", 0.4995, 0.9833, 0.8599], ["O", 0.3094, 0.3624, 0.7549], ["Si", 0.8735, 0.2324, 0.7911], ["O", 0.5335, 0.3071, 0.7744], ["O", 0.9293, 0.121, 0.9097], ["Ge", 0.7783, 0.4859, 0.6203], ["O", 0.4879, 0.6357, 0.9185], ["O", 0.3221, 0.6464, 0.6033], ["O", 0.6717, 0.8206, 0.6943], ["O", 0.3401, 0.1288, 0.6043], ["Ge", 0.6531, 0.0741, 0.6228], ["O", 0.5442, 0.5722, 0.78], ["O", 0.385, 0.0991, 0.6898], ["O", 0.3476, 0.3131, 0.9161], ["Ge", 0.2978, 0.4722, 0.6677], ["O", 0.1669, 0.8098, 0.6884], ["O", 0.9489, 0.1178, 0.7143], ["Si", 0.3392, 0.9887, 0.6131]]}, "definitions": "The barrier for holes is the channel's valence edge less the insulator's, and that for electrons is the insulator's conduction edge less the channel's. By our own rule, the glass's valence edge passes over one filled level for every 20 anions, which in oxides usually puts it 0.2 to 0.7 eV under the highest, and with nitrogen can put it further. Its conduction edge passes over up to as many empty levels that are spread over fewer than ten atoms.", "run_times": ["r²SCAN and HSE06 on the channel's crystal (4 atoms): 11 s on 16 vCPUs (Intel Xeon).", "melt, quench and vibrations of the glass with PET-MAD, 6 runs (120 atoms): 2,340 to 3,196 s each on 4 vCPUs (AMD EPYC).", "r²SCAN relaxation of the glass in the DFT code, 6 runs (120 atoms): 107 to 389 s each on 16 vCPUs (AMD EPYC, Intel Xeon).", "levels of the glass in the DFT code, once with HSE06 and twice with dielectric-dependent PBE0, 6 runs (120 atoms): 426 to 855 s each on 16 vCPUs (AMD EPYC, Intel Xeon).", "melt and quench of the insulator on the channel with PET-MAD, 10 runs (297 atoms): 1,102 to 2,751 s each on 16 vCPUs (AMD EPYC).", "r²SCAN relaxation of the stack in the DFT code, 10 runs (387 atoms): 268 to 694 s each on 16 vCPUs (AMD EPYC, Intel Xeon)."]}